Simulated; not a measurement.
{"formula": "Na4CdTl3", "space_group": "P-4m2", "property": "electric field gradients and quadrupole couplings", "method": {"name": "r²SCAN", "program": "dft", "known_error": "In our tests on 74 crystals, 83 quadrupole couplings of various elements lay typically 10% from the measured ones, and within 25% four times in five, though small ones can be far off."}, "notes": ["The gradients are for atoms at rest. Vzz is the tensor's principal value of largest size. A coupling is the size of eQVzz/h, for the isotope's tabulated quadrupole moment Q (Stone, IAEA, INDC(NDS)-0833, 2021). A site's number counts its element's sites in the structure's order.", "Spin–orbit coupling is left out, which can move the gradients at and beside Tl. In our tests it moved some heavy elements' by next to nothing, and Bi's in Bi₂Se₃ by over half.", "We haven't compared a gradient at Tl1 and Tl2 with measurement, so the known error doesn't cover it."], "caution": "Some of these results are doubtful; see the notes after them.", "structure": {"cell": {"a": 5.213, "c": 7.506}, "sites": [["Na", "1a", 0, 0, 0], ["Na", "1c", 0.5, 0.5, 0.5], ["Na", "2g", 0, 0.5, 0.2496], ["Cd", "1b", 0.5, 0.5, 0], ["Tl", "1d", 0, 0, 0.5], ["Tl", "2g", 0, 0.5, 0.7563]], "relaxed_in": "r²SCAN", "starting_structure": "a calculated one from the Open Quantum Materials Database"}, "values": {"sites": {"Na1": {"Vzz_1e21_V_per_m2": 0.16, "asymmetry": 0.0, "Vzz_axis": "along c", "isotope": "23Na", "quadrupole_coupling_size_MHz": 0.394, "highest_NQR_line_MHz": 0.197}, "Na2": {"Vzz_1e21_V_per_m2": -0.09, "asymmetry": 0.0, "Vzz_axis": "along c", "isotope": "23Na", "quadrupole_coupling_size_MHz": 0.23, "highest_NQR_line_MHz": 0.115}, "Na3": {"Vzz_1e21_V_per_m2": -0.09, "asymmetry": 0.09, "Vzz_axis": "at right angles to c", "isotope": "23Na", "quadrupole_coupling_size_MHz": 0.227, "highest_NQR_line_MHz": 0.114}, "Cd": {"Vzz_1e21_V_per_m2": -1.18, "asymmetry": 0.0}, "Tl1": {"Vzz_1e21_V_per_m2": 2.98, "asymmetry": 0.0}, "Tl2": {"Vzz_1e21_V_per_m2": -4.12, "asymmetry": 0.93}}}, "ground_state": {"method": "r²SCAN", "program": "dft", "energy_above_hull_meV_per_atom": 0, "magnetic_order": "none"}, "notes_on_the_results": {"notes": ["At Cd, Tl1 and Tl2, a coarser mesh of k-points may change the gradient by up to a quarter, or by 0.04 × 10²¹ V/m² where it is small.", "Where the asymmetry is near 1, Vzz's sign and axis say little."]}, "run_times": {"this_property": ["r²SCAN single point with electric field gradients (8 atoms, 1,936 k-points): 29 s on 16 vCPUs (Intel Xeon).", "r²SCAN single point with electric field gradients (8 atoms, 864 k-points): 26 s on 4 vCPUs (Intel Xeon).", "Together these used 9.5 vCPU-minutes."]}}